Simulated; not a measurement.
{"title": "The residual resistivity of MoSi2 (C11b) with Ge on sites of Si, 5.8 for each 100 of all its sites, which is 9% of its Si sites: a null result", "composition, at.%": {"Mo": 33.3, "Si": 60.8, "Ge": 5.8}, "the perfect crystal": "MoSi2 (C11b), I4/mmm (139)", "series": ["The residual resistivity of MoSi2 (C11b) with Ge on sites of Si", "The residual resistivity of MoSi2 (C11b) with defects, about 6 for each 100 of all the crystal's sites", "The residual resistivity of silicides with Ge on sites of Si, about 6 for each 100 of all the crystal's sites"], "method": "The Kubo–Greenwood formula, summed by our own script on the levels and velocities of plane-wave PAW DFT in VASP 6.6.1, in r²SCAN, PBEsol and LDA, all on structures that PBEsol relaxed at 400 eV on 2×2×2 k-points. Each method has one self-consistent run on each cell, on 8 other inequivalent k-points, at 400 eV, with a Gaussian smearing of 0.1 eV and the PBE PAW datasets Si, Ge and Mo. The runs have no spin, and no moments were tried. A periodic cell conducts perfectly by itself, so each one's conductivity, as a mean over directions, was summed with an added scattering rate η of 0.1 to 0.5 eV (a Lorentzian's half width), and fitted to 1/(ρ + aη) + cη. The result is the cells' mean ρ, and the extrapolation is our own. The atoms are at rest, so it leaves out phonons, as well as grain boundaries, surfaces, spin–orbit coupling and localisation beyond the cell.", "structures found by": "Three supercells of different shapes each had 63 Mo and 126 Si sites. In each, 11 random Si atoms were replaced by Ge. Each cell was shaken and relaxed on the learned potential PET-MAD, and PBEsol then relaxed its atoms and its cell. The disorder is frozen in, and wasn't annealed. We didn't calculate whether the crystal would hold so much, or would hold it in this form, so a real film may instead have other defects, clusters or a second phase.", "our tests": "We compared about 680 of our results with about 3 defects for each 100 sites, in PBEsol, with the dilute limit by another method and program, which they needn't match exactly. In hosts with ample carriers, about 530 defects with no spin gave a median of 0.99 times that limit, with four fifths between 0.78 and 1.22 times, and all between 0.3 and 2.5. Another 70 weak scatterers, whose limit is under 5 µΩ·cm, gave 0.8 to 2.3 times, and 34 that were run with spin 0.2 to 1.9. In semimetals and other hosts with few carriers, 46 gave 0.1 to 3.3 times. That leaves out the cases that we call unresolved and ten whose guests lay in another place, and no larger amount was compared. The functionals share these errors, so their spread is no bound on them.", "lab check": "This method narrowly passed its lab check on crystals. r²SCAN (or PBEsol, for three with moments) was off by a factor of 1.32 on average, where our limit for passing is 1.35, against the measured residual resistivities of 21 crystals with 2 to 26% of vacancies or solutes. It gave 0.6 to 1.3 times the measured value, but 3.5 times for one nitride whose perfect crystal is unstable. It put in the right order all ten pairs that differ only in amount, and whose measured values differ by over 20%. None had interstitials or exchanged atoms, and none was of NiAl, TiN, Ru, Mo, Rh or Ir.", "results": {"r²SCAN": {"the residual resistivity, in µΩ·cm": null, "what the fit gave, which isn't to be taken as the resistivity, µΩ·cm": 5.3, "the same for the perfect crystal, which should give zero, µΩ·cm": 3.7, "states at the Fermi level, per eV and atom": 0.067, "the perfect crystal's states there": 0.068}, "PBEsol": {"the residual resistivity, in µΩ·cm": null, "what the fit gave, which isn't to be taken as the resistivity, µΩ·cm": 4.7, "the same for the perfect crystal, which should give zero, µΩ·cm": 3.2, "states at the Fermi level, per eV and atom": 0.087, "the perfect crystal's states there": 0.081}, "LDA": {"the residual resistivity, in µΩ·cm": null, "what the fit gave, which isn't to be taken as the resistivity, µΩ·cm": 4.6, "the same for the perfect crystal, which should give zero, µΩ·cm": 3.1, "states at the Fermi level, per eV and atom": 0.089, "the perfect crystal's states there": 0.082}}, "each element's rough share of the states at the Fermi level within the atoms' spheres, in r²SCAN, %": {"Mo": 84, "Si": 14, "Ge": 2}, "the relaxed cells, in PBEsol": {"density, g/cm³": 6.61, "the perfect crystal's density, g/cm³": 6.35, "swelling over the perfect crystal with as many sites, % by volume (unsure by 0.5 points or more)": 1.0, "the largest principal strain of any cell against the perfect crystal, at equal volumes, % (unsure by up to 2 points)": 0.1, "rms move of the atoms from their sites, Å": 0.02, "shortest and typical distance from an atom of the first element to the nearest of the second, Å": {"Ge–Ge": [2.64, 3.02], "Ge–Mo": [2.59, 2.61], "Ge–Si": [2.6, 2.62], "Mo–Mo": [3.17, 3.19], "Mo–Si": [2.55, 2.58], "Si–Si": [2.56, 2.58]}}, "the first cell": {"vectors, Å": [[-11.198, 4.8, 3.924], [6.4, 9.602, 7.849], [1.6, 8.002, -11.774]], "atoms, Å": [["Si", 1.61, 8.0, -9.15], ["Si", 1.59, 8.03, -6.57], ["Si", -1.58, 11.22, -9.14], ["Si", -1.56, 11.2, -6.58], ["Si", -1.59, 4.76, -1.26], ["Si", -1.59, 4.81, 1.3], ["Si", 0.01, 6.41, -5.23], ["Si", 1.6, 11.2, -9.14], ["Si", 1.6, 11.21, -6.55], ["Si", 1.62, 4.78, -1.27], ["Si", 1.6, 4.8, 1.3], ["Si", -6.41, 12.81, -5.22], ["Si", -6.38, 12.83, -2.64], ["Si", -6.4, 6.4, 2.63], ["Si", -6.42, 6.42, 5.21], ["Si", -4.82, 8.02, -1.27], ["Si", -4.8, 8.0, 1.3], ["Si", -3.23, 9.63, -2.62], ["Si", -3.2, 12.8, -2.61], ["Si", -3.2, 6.4, 2.63], ["Si", -3.18, 6.42, 5.21], ["Si", -1.6, 7.99, 1.32], ["Si", 0.0, 9.6, -5.22], ["Si", 0.02, 9.62, -2.64], ["Si", 0.01, 12.81, -5.21], ["Si", 0.0, 12.81, -2.63], ["Si", 0.01, 6.4, 2.64], ["Si", 0.0, 6.4, 5.22], ["Si", 1.62, 8.02, -1.27], ["Si", 1.6, 8.0, 1.3], ["Si", 3.2, 9.6, -5.22], ["Si", 3.21, 9.61, -2.63], ["Si", 3.2, 12.81, -5.22], ["Si", 3.2, 12.81, -2.64], ["Si", 3.2, 6.4, 2.63], ["Si", 3.18, 6.42, 5.21], ["Si", -8.0, 11.2, 1.32], ["Si", -6.4, 16.01, -5.22], ["Si", -6.42, 15.98, -2.64], ["Si", -6.39, 9.6, 2.64], ["Si", -6.4, 9.6, 5.22], ["Si", -4.81, 11.21, -1.28], ["Si", -4.8, 11.21, 1.3], ["Si", -3.2, 16.0, -5.22], ["Si", -3.18, 15.98, -2.65], ["Si", -3.2, 9.6, 2.64], ["Si", -3.2, 9.6, 5.22], ["Si", -1.6, 11.2, -1.29], ["Si", -1.6, 11.2, 1.3], ["Si", 0.0, 16.0, -5.22], ["Si", 0.0, 16.0, -2.63], ["Si", -0.02, 9.58, 2.65], ["Si", 0.0, 9.6, 5.22], ["Si", 1.61, 11.21, -1.31], ["Si", 3.2, 16.01, -5.22], ["Si", 3.2, 16.0, -2.64], ["Si", 3.22, 9.58, 2.65], ["Si", 3.2, 9.6, 5.22], ["Si", 4.8, 11.2, -1.3], ["Si", 4.82, 11.18, 1.28], ["Si", 6.4, 16.0, -5.22], ["Si", 6.41, 16.0, -2.64], ["Si", -6.4, 12.8, 2.63], ["Si", -6.39, 12.8, 5.22], ["Si", -4.8, 14.41, -1.29], ["Si", -4.8, 14.4, 1.3], ["Si", -4.8, 17.6, 1.31], ["Si", -4.8, 11.2, 6.55], ["Si", -4.77, 11.22, 9.13], ["Si", -3.2, 12.8, 2.63], ["Si", -3.2, 12.8, 5.22], ["Si", -1.6, 14.4, -1.29], ["Si", -1.61, 14.4, 1.29], ["Si", -1.6, 17.6, -1.3], ["Si", -1.6, 17.6, 1.29], ["Si", -1.6, 11.2, 6.56], ["Si", -1.6, 11.2, 9.14], ["Si", -0.02, 12.82, 2.64], ["Si", -0.01, 12.79, 5.22], ["Si", 1.6, 14.4, -1.3], ["Si", 1.58, 14.42, 1.28], ["Si", 1.58, 17.58, -1.29], ["Si", 1.58, 17.58, 1.28], ["Si", 1.6, 11.2, 6.54], ["Si", 3.2, 12.8, 5.24], ["Si", 4.8, 14.4, -1.31], ["Si", 4.83, 14.42, 1.27], ["Si", 4.82, 17.59, -1.29], ["Si", -1.58, 7.99, -6.57], ["Si", 4.8, 11.2, 6.56], ["Si", -1.6, 1.6, 1.29], ["Si", 6.4, 12.8, 2.63], ["Si", 0.0, 3.2, -2.63], ["Si", -4.8, 14.39, 6.56], ["Si", -4.8, 14.4, 9.15], ["Si", -3.2, 16.0, 2.63], ["Si", -3.22, 15.98, 5.2], ["Si", -1.6, 20.81, -1.3], ["Si", -8.0, 11.2, -6.56], ["Si", -1.6, 14.4, 6.55], ["Si", -8.0, 4.8, 1.29], ["Si", -0.01, 16.0, 2.63], ["Si", 0.02, 15.98, 5.21], ["Si", -4.82, 11.22, -9.14], ["Si", -4.84, 11.2, -6.58], ["Si", -4.82, 4.77, -1.28], ["Si", -4.8, 4.8, 1.3], ["Si", -3.2, 6.4, -5.24], ["Si", -3.19, 19.2, 2.62], ["Si", -9.63, 9.6, -2.66], ["Si", -9.6, 6.4, 2.63], ["Si", -9.6, 6.4, 5.22], ["Si", -7.99, 8.0, 1.31], ["Si", -6.41, 9.6, -5.23], ["Si", -6.37, 9.6, -2.66], ["Ge", 0.02, 6.39, -2.62], ["Ge", -3.2, 9.61, -5.24], ["Ge", -3.2, 12.8, -5.23], ["Ge", -1.6, 8.04, -1.28], ["Ge", -8.0, 11.2, -1.31], ["Ge", 1.59, 11.19, 1.3], ["Ge", -4.8, 17.6, -1.31], ["Ge", 3.2, 19.2, -2.62], ["Ge", 3.22, 12.82, 2.62], ["Ge", -3.21, 6.38, -2.63], ["Ge", -8.0, 8.0, -1.31], ["Mo", -11.2, 4.8, 3.92], ["Mo", -3.19, 3.21, -0.01], ["Mo", -1.58, 4.79, -3.93], ["Mo", 0.01, 6.4, -7.86], ["Mo", 0.0, 3.2, 0.01], ["Mo", -9.6, 9.59, 0.01], ["Mo", -8.0, 4.81, 3.92], ["Mo", -6.39, 6.39, 0.01], ["Mo", -4.82, 8.0, -3.93], ["Mo", -3.2, 9.6, -7.85], ["Mo", -4.8, 4.8, 3.9], ["Mo", -3.21, 6.39, 0.04], ["Mo", -1.59, 8.01, -3.96], ["Mo", 0.0, 9.6, -7.86], ["Mo", 0.01, 12.8, -7.84], ["Mo", 0.01, 6.39, 0.04], ["Mo", 1.6, 8.03, -3.92], ["Mo", 3.2, 9.6, -7.85], ["Mo", 3.2, 12.8, -7.85], ["Mo", 3.2, 6.4, 0.01], ["Mo", -8.0, 11.2, -3.95], ["Mo", -8.0, 8.0, 3.93], ["Mo", -6.38, 9.6, 0.03], ["Mo", -4.82, 11.21, -3.91], ["Mo", -4.8, 8.0, 3.93], ["Mo", -3.21, 9.62, 0.02], ["Mo", -1.58, 11.21, -3.9], ["Mo", -1.6, 8.0, 3.93], ["Mo", 0.0, 9.6, 0.01], ["Mo", 1.6, 11.21, -3.93], ["Mo", 1.6, 8.0, 3.93], ["Mo", 3.22, 9.59, 0.0], ["Mo", 4.79, 11.19, -3.92], ["Mo", -6.39, 12.8, 7.85], ["Mo", -6.39, 12.81, 0.01], ["Mo", -4.81, 14.42, -3.92], ["Mo", -6.4, 9.6, 7.82], ["Mo", -4.8, 11.2, 3.93], ["Mo", -3.2, 12.8, 0.0], ["Mo", -1.59, 14.41, -3.92], ["Mo", -3.2, 9.6, 7.85], ["Mo", -1.6, 11.2, 3.93], ["Mo", -0.01, 12.81, -0.01], ["Mo", 1.6, 14.4, -3.93], ["Mo", 1.59, 17.59, -3.93], ["Mo", 1.59, 11.19, 3.96], ["Mo", 3.21, 12.81, -0.04], ["Mo", 4.79, 14.41, -3.92], ["Mo", 3.21, 9.59, 7.84], ["Mo", 4.81, 11.19, 3.93], ["Mo", -4.8, 17.6, 3.92], ["Mo", -4.8, 14.4, 3.92], ["Mo", -3.19, 15.99, 0.01], ["Mo", -3.2, 12.8, 7.85], ["Mo", -1.61, 14.4, 3.93], ["Mo", -0.01, 16.0, -0.01], ["Mo", -0.02, 12.81, 7.84], ["Mo", 1.58, 14.39, 3.92], ["Mo", 3.2, 16.0, -0.01], ["Mo", -3.19, 19.21, 0.0], ["Mo", -3.21, 15.99, 7.86], ["Mo", -1.6, 17.6, 3.9], ["Mo", 0.0, 19.2, -0.01]]}, "notes_on_the_results": {"doubts": ["This method couldn't resolve the resistivity, so none is given. The perfect crystal should give zero, but on average over the functionals it gives over half as much as these cells, as the fit can take low transitions between a crystal's own bands for scattering."]}, "run_times": ["relaxations with the learned potential PET-MAD, and not DFT, 4 runs (189 atoms): 38 to 90 s each on 4 vCPUs (AMD EPYC).", "PBEsol relaxation, in VASP, 4 runs (189 atoms): 218 to 622 s each on 32 vCPUs (AMD EPYC).", "r²SCAN single point with optical matrix elements, in VASP, 6 runs (189 atoms): 730 to 1,577 s each on 32 vCPUs (AMD EPYC, Intel Xeon).", "PBEsol single point with optical matrix elements, in VASP, 6 runs (189 atoms): 572 to 1,150 s each on 32 vCPUs (AMD EPYC).", "LDA single point with optical matrix elements, in VASP, 6 runs (189 atoms): 568 to 1,988 s each on 32 vCPUs (AMD EPYC, Intel Xeon)."]}